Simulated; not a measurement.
{"formula": "Ra2MgWO6", "space_group": "Fm-3m", "property": "relaxed structure and formation energy", "method": {"name": "r²SCAN", "program": "dft", "known_error": "On oxides and halides in our tests, it missed measured formation enthalpies by 0.07 eV per atom and volumes by 1% on average."}, "notes": ["A learned potential took the relaxation's first steps, and DFT finished it. No distortion of lower symmetry was looked for, except any that an order of spins or orbitals brings, so the crystal may be unstable against one.", "The values with spin–orbit coupling rest on a further run, with no atom moved. All the others leave it out.", "The hull is built from a list of measured and predicted phases of these elements, in the same method. Most of those were relaxed by a learned potential and then loosely by DFT, which in a few left the potential's cell as it was.", "In our tests the cohesive energies of 22 transition metals missed by 0.4 eV per atom on average, and a compound carries its elements' errors in proportion.", "The formation energy is relative to bcc Ra, hcp Mg, bcc W and O₂ molecules.", "Our list of phases has no other structure of this formula, so none was compared.", "Nearly all the compounds of Ra from which the hull is built are copies of like elements' compounds, so a missing competing phase is likelier than usual.", "Radium has no stable isotope, so this crystal is radioactive.", "In a wide-gap oxide of Ti, V, Nb, Ta, Mo or W, the gap in r²SCAN is typically 0 to 15% below the measured edge of absorption, by our tests."], "values": {"formation_energy_eV_per_atom": -2.907, "energy_above_hull_meV_per_atom": 0, "cohesive_energy_eV_per_atom": 5.87, "band_gap_eV": 3.36, "gap_is_direct": false, "least_direct_gap_eV": 3.38, "density_g_per_cm3": 8.97, "volume_Å3_per_atom": 14.0, "magnetic_order": "none", "formation_energy_with_spin_orbit_eV_per_atom": -2.901, "band_gap_with_spin_orbit_eV": 3.29, "least_direct_gap_with_spin_orbit_eV": 3.36, "dimensions_of_bonding": 3, "is_polar": false, "nearest_neighbours_Å": {"W–O": 1.94, "Mg–O": 2.18, "Ra–O": 2.92}, "neighbours": {"Ra": "12 O at 2.92 Å [RaO₁₂ cuboctahedron]", "Mg": "6 O at 2.18 Å [MgO₆ octahedron]", "W": "6 O at 1.94 Å [WO₆ octahedron]", "O": "1 W at 1.94 Å, 1 Mg at 2.18 Å and 4 Ra at 2.92 Å"}, "shortest_distances_of_other_pairs_Å": {"Ra–Mg": 3.57, "Ra–W": 3.57}, "lowest_mixture_of_other_formulas": [{"formula": "Ra2WO5", "space_group": "Pnma", "share_of_atoms": 0.8, "formation_energy_eV_per_atom": -2.86, "structure_is_by_analogy": true}, {"formula": "MgO", "space_group": "Fm-3m", "share_of_atoms": 0.2, "formation_energy_eV_per_atom": -2.973, "structure_is_from": "the Materials Project"}], "energy_above_that_mixture_meV_per_atom": -24}, "structure": {"cell": {"a": 8.242}, "sites": [["Ra", "8c", 0.25, 0.25, 0.25], ["Mg", "4a", 0, 0, 0], ["W", "4b", 0.5, 0.5, 0.5], ["O", "24e", 0.2645, 0, 0]], "relaxed_in": "r²SCAN", "before_relaxation": {"source": "a guess, made by putting other elements into another crystal's structure, with its cell estimated from like compounds, by learned potentials and a fit to DFT's volumes", "space_group": "Fm-3m", "cell": {"a": 8.29}, "sites": [["Ra", "8c", 0.25, 0.25, 0.25], ["Mg", "4a", 0, 0, 0], ["W", "4b", 0.5, 0.5, 0.5], ["O", "24e", 0.2639, 0, 0]]}}, "notes_on_the_results": {"notes": ["Through its 12 O, Ra shares faces with 6 Ra, 4 Mg and 4 W, and corners with 12 Ra. Through its 6 O, Mg shares faces with 8 Ra, and corners with 6 W. Through its 6 O, W shares faces with 8 Ra, and corners with 6 Mg.", "The relaxed crystal is itself among the listed phases, one built by analogy with a form of Ba₂MgWO₆.", "No moments survive from a start with parallel spins.", "The band gap is indirect, from Γ to X. The least direct gap lies at X."]}, "run_times": {"relaxation_and_ground_state": ["The learned potential PET-MAD, first guess at the structure, which DFT may not use (10 atoms): 10 s on 4 vCPUs (AMD EPYC).", "r²SCAN single point, 3 runs (10 atoms): from 8 s (4×4×4 k-mesh) to 18 s (4×4×4 k-mesh, spin-polarised) on 4 vCPUs (Intel Xeon), summing to 35 s.", "r²SCAN relaxation (10 atoms, 4×4×4 k-mesh, 5 steps): 22 s on 4 vCPUs (Intel Xeon).", "r²SCAN single point with band energies, 3 runs (10 atoms, 4×4×4 k-mesh): from 8 s (bands at 12 k-points) to 11 s (bands at 33 k-points) on 4 vCPUs (Intel Xeon), summing to 27 s.", "r²SCAN+SOC single point with band energies, 2 runs (10 atoms, 4×4×4 k-mesh): 52 s (bands at 9 k-points) and 2.8 min (with a search for the band edges over many further k-points) on 4 vCPUs (Intel Xeon).", "Together these used 21 vCPU-minutes."]}}